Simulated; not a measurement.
{"formula": "ZrMo2Al4", "space_group": "I4/mmm", "property": "electric field gradients and quadrupole couplings", "method": {"name": "r²SCAN", "program": "dft", "known_error": "In our tests on 74 crystals, 83 quadrupole couplings of various elements lay typically 10% from the measured ones, and within 25% four times in five, though small ones can be far off."}, "notes": ["The gradients are for atoms at rest. Vzz is the tensor's principal value of largest size. A coupling is the size of eQVzz/h, for the isotope's tabulated quadrupole moment Q (Stone, IAEA, INDC(NDS)-0833, 2021)."], "caution": "Some of these results are doubtful; see the notes after them.", "values": {"sites": {"Zr": {"Vzz_1e21_V_per_m2": 1.78, "asymmetry": 0.0, "isotope": "91Zr", "quadrupole_coupling_size_MHz": 7.56, "highest_NQR_line_MHz": 2.27}, "Mo": {"Vzz_1e21_V_per_m2": -11.0, "asymmetry": 0.0, "isotope": "95Mo", "quadrupole_coupling_size_MHz": 5.84, "highest_NQR_line_MHz": 1.75}, "Al": {"Vzz_1e21_V_per_m2": -2.91, "asymmetry": 0.12, "Vzz_axis": "at right angles to c", "isotope": "27Al", "quadrupole_coupling_size_MHz": 10.3, "highest_NQR_line_MHz": 3.09}}}, "structure": {"cell": {"a": 6.599, "c": 5.271}, "sites": [["Zr", "2a", 0, 0, 0], ["Mo", "4d", 0, 0.5, 0.25], ["Al", "8h", 0.3042, 0.3042, 0]], "relaxed_in": "r²SCAN", "starting_structure": "a calculated one, made by putting other elements into a structure from the Materials Project or the Crystallography Open Database and relaxing it with the learned potential PET-OMat"}, "ground_state": {"method": "r²SCAN", "program": "dft", "energy_above_hull_meV_per_atom": 35, "magnetic_order": "none"}, "notes_on_the_results": {"notes": ["Among the atoms of Al, Vzz lies along 2 different directions.", "By Löwdin's projections, Al's p orbital along the axis of Vzz holds 0.85 electrons, and the two across it 0.73 each on average. These counts move charge from anions to cations, so they compare only between sites with like neighbours, and to about 0.03 electron. In our tests an imbalance of under 0.2 electron followed the gradient poorly.", "At Zr and Mo, a coarser mesh of k-points may change the gradient by up to a quarter, or by 0.04 × 10²¹ V/m² where it is small."]}, "run_times": {"this_property": ["r²SCAN single point with electric field gradients (7 atoms, 16×16×16 k-mesh): 8 s on 16 vCPUs (AMD EPYC).", "r²SCAN single point with electric field gradients (7 atoms, 12×12×12 k-mesh): 12 s on 4 vCPUs (AMD EPYC).", "r²SCAN single point (7 atoms, 768 k-points): 12 s on 4 vCPUs (AMD EPYC).", "Together these used 3.7 vCPU-minutes."]}}